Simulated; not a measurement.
{"step": "Ir(MeCp)(chd)* + O* → Ir(chd)* + cyclo[C(CH3)(O)CHCHCHCH]*", "covered_by": "O*, 14 in the cell, or 7.7 a nm²", "abbreviations": {"MeCp": "methylcyclopentadienyl, C6H7", "chd": "1,3-cyclohexadiene, C6H8"}, "face": "Ir(211)", "about": "Part of a network of reactions for the thermal atomic layer deposition of Ir on itself. The slab was cut from the crystal at rev-vdW-DF2's lattice (a = 3.859 Å), and is 8.5 Å thick, with its lowest 50% of atoms held. It has (111) terraces three atoms wide, between (100) steps. In rev-vdW-DF2's tests of this slab with Cl, CO and an adatom, a finer k-mesh than the energies' moved an energy of adsorption by up to 0.008 eV (0.4%), a wider cell (where the site was the same) by 0.009 eV (0.5%), and more held layers by 0.02 eV (1.2%), where the percentages are of those energies' mean size.", "method": "Plane-wave PAW DFT in our DFT code. rev-vdW-DF2 made the structures and vibrations, from starts that learned potentials proposed, and r²SCAN+rVV10, optB88-vdW and RPBE are single points on those structures. optB88-vdW is close kin to rev-vdW-DF2, so their agreement shows little. RPBE has no dispersion, so it binds large fragments too weakly, to the slab and to each other. A star marks what is adsorbed. Energies are electronic, with no zero-point energy unless they say so. PET-MAD ran with D3 dispersion. The slab is Ir120, with its lowest 60 atoms held, in a cell of 1.82 nm² by 27.5 Å, with a dipole correction. Its k-mesh is 2×2 shifted for structures and 2×2 shifted for energies, which are extrapolated from a Gaussian smearing of 0.2 eV. Each energy had a search for lower electronic states. rev-vdW-DF2's also tested for a magnet, and the other methods have spin only where it found one. In a bond or a structure the slab's atoms are marked (s) and the layer's (l), and z is from the slab's highest atom under the layer alone. Atoms count as bonded within 1.22 times the sum of their covalent radii plus 0.1 Å, and hollows of different stacking aren't told apart. Wavenumbers are with the slab held still, so by the reduced mass the stretch of a bond to one of its atoms is too low, by up to about half where that atom is much the lighter. The layer is held still too, so the stretch of a heavy atom's bond to one of its light atoms can be several times too low. The layer's copies are spectators, and whatever the equation names is added to them. Every structure has that same count, which stay whole on the slab but are arranged anew, and its energy is taken against the layer alone, as its own search arranged it, which needn't be the lowest way. What is added can squeeze the spectators into the rest of a small cell, which can cost more than on a wide face at this coverage. Only a metal atom that is added, bare or in a complex, may bond to spectators, and not if one of its ligands is their like. Any other bond to one counts as another species, and so as another step. Whether such a layer would form, or last at a process's temperature, isn't tested here. Each reactant and product is at its lowest found, in a cell of its own with the whole layer. But Ir(MeCp)(chd)* was sought by landing the free molecule, so a lower form may lie behind a barrier. A path may pass through such a form, and the values still count from the given one.", "the_layer_alone_in_rev-vdW-DF2": {"copies_by_their_bonds": {"O to 2 Ir": 10, "O to 3 Ir": 4}}, "search": "The learned potential PET-MAD began 64 scans, tried tops in 192 further arrangements of the spectators, and refined the lowest. Another search began from a low pose of Ir(MeCp)(chd)* that DFT had relaxed. DFT tried only the lowest few paths, and a lower one may exist. Moves between sites, of the spectators too, are taken to be faster than the step.", "known_errors": ["Against 15 barriers of small molecules on Ru, Rh, Ir and NiAl, derived from measurements (three are those of functionals that match molecular beams, one of them RPBE), the mean absolute error was 0.41 eV (46% of the mean size) in rev-vdW-DF2, 0.50 (55%) in r²SCAN+rVV10, 0.35 (39%) in optB88-vdW and 0.16 (18%) in RPBE. On average rev-vdW-DF2 put the 7 from the gas 0.56 eV (77%) too low, the 5 splittings on the surface 0.29 eV (31%) too low and the 3 recombinations 0.28 eV (22%) too high. In rev-vdW-DF2, 29 differences between them of over 0.2 eV (0.87 on average) were 58% off, and 86% had the right sign. So rev-vdW-DF2 missed our pass mark (0.2 eV and 25%, with differences under 50% off and 85% right in sign). RPBE met it. Trends between faces are barely tested. No measured case had a halogen, a precursor or a large ligand, or was on Mo or a silicide.", "In all 26 whole reactions that were checked against tabulated enthalpies (of metal halides, carbonyls and RuO₄), all four methods put the way from the gaseous precursor to the film too far uphill, by a mean 1.6 to 1.9 eV a molecule (47% to 57% of the mean size). Their spread doesn't show this error, and how it's shared among the steps is unknown.", "That check is of clean faces. Among spectators only two values were checked, water's binding among O on Ru and CO's barrier to burning among O on Rh (with 0.44 of a layer, against the measured 0.5), and the mean absolute error was 0.18 eV (20% of the mean size) in rev-vdW-DF2, 0.33 (37%) in r²SCAN+rVV10, 0.18 (21%) in optB88-vdW and 0.27 (30%) in RPBE. These are too few for a pass.", "A lower arrangement may exist. A fragment that is no step's reactant has seldom had such a start.", "Of 161 random states and tops on covered faces, a search twice as long from another seed found one lower by over 0.1 eV for 29 (18%), by 1.12 eV at most, and only a higher one for 25. It found one for 1 of the 2 that had none.", "In 14 random cases with no spin in the narrower cells, VASP's r²SCAN+rVV10 gave the saddles' heights over their two ends within 0.008 eV of this program's on average (1.0% of their mean size), and 0.04 eV at worst."], "outcome": "On the lowest proposed path DFT couldn't converge this step's saddle, so the barrier is only an estimate, which may be too high or too low. The top is no stationary point: DFT relaxed it with its reacting coordinates held where PET-MAD's path was highest, and with springs on any other bond within the adsorbate that was about to part. Its distances from the slab were held too, as a first relaxation slid away from that point or was otherwise unsound. ", "in_rev-vdW-DF2": {"apart": {"Ir(MeCp)(chd)*": "Ir to 3 Ir; C to 1 Ir (×4)", "O*": "O to 3 Ir"}, "at_the_top": {"bonds_to_the_slab_Å": {"Ir1–Ir(s)": [2.54], "C7–Ir(s)": [2.29], "C9–Ir(s)": [2.1], "C11–Ir(s)": [2.48], "O29–Ir(s)": [1.96]}, "own_bonds_Å": {"C2–C6": 1.47, "C6–C7": 1.46, "C7–C9": 1.5, "Ir1–C11": 2.4, "C9–C11": 1.52, "Ir1–C13": 2.08, "C6–C13": 1.47, "C11–C13": 1.49, "Ir1–C15": 2.15, "Ir1–C17": 2.17, "C15–C17": 1.43, "Ir1–C19": 2.11, "C17–C19": 1.45, "C19–C21": 1.51, "C21–C24": 1.54, "Ir1–C27": 2.16, "C15–C27": 1.44, "C24–C27": 1.52, "Ir1–O29": 2.11}, "bader_charge_e": 0.17, "bader_charges_e": {"Ir1": 0.7, "C2": 0.04, "C6": 0.08, "C7": -0.1, "C9": -0.08, "C11": -0.14, "C13": -0.07, "C15": -0.08, "C17": -0.09, "C19": -0.07, "C21": 0.03, "C24": 0.05, "C27": -0.09, "O29": -0.76}, "work_function_eV": {"the_layer_alone": 6.82, "with_it": 4.98}, "wavenumbers_cm-1": "459i 29 46 69 98 103 117 118 148 163 183 190 212 238 269 291 357 365 373 394 417 431 507 524 569 576 593 609 646 742 768 829 836 841 844 858 871 882 895 924 927 938 952 957 972 988 990 994 1009 1013 1047 1081 1110 1134 1144 1189 1199 1210 1216 1244 1274 1283 1303 1339 1341 1361 1372 1394 1399 1405 1429 1432 2630 2913 2921 2925 2942 2984 2991 3035 3046 3047 3056 3064 3075 3080 3096", "to_the_nearest_spectators_Å": ["H8–O(l) 2.15", "H28–O(l) 2.31", "H22–O(l) 2.78"]}}, "notes": ["Ir(MeCp)(chd)* is bound differently on the clean face (Ir to 5 Ir; C to 1 Ir (×7)), so the two faces' values are of unlike states.", "Some of the clean face's values are from a cell of another width.", "The two faces' tops are bound in unlike ways, so their difference includes a change of path."], "doubts": ["Some of these results are doubtful; see the notes after them."], "notes_on_the_results": {"doubts": ["Ir(MeCp)(chd)* has a ring that lies on the surface, and holds its Ir by only one carbon, so it's well on the way to splitting.", "In rev-vdW-DF2 1 of 6 starts of Ir(MeCp)(chd)* didn't stay as they were. The lowest of those became Ir(chd)* + (MeCp)*, 0.14 eV below the given state, which may be short-lived.", "Ir(MeCp)(chd)* on the clean face has a ring that lies on the slab, and holds its Ir by only one carbon, so it's well on the way to splitting.", "In rev-vdW-DF2 1 of 4 starts of Ir(MeCp)(chd)* on the clean face didn't stay as they were. The lowest of those became Ir(chd)* + (MeCp)*, 0.50 eV above the given state, which may be short-lived.", "On the clean face, past the top the new bond has formed, but the products are still joined. DFT didn't follow the rest of the way, so the barrier may be too low."]}, "run_times": ["a search for a fragment's layers with the learned potential PET-MAD (158 atoms): 4,424 s on 16 vCPUs (AMD EPYC).", "anneals by molecular dynamics, and relaxations with a learned potential, and not DFT (134 atoms): 85 s on one shared H100.", "relaxations with a learned potential, and not DFT (134 atoms): 1 s on one shared H100.", "rev-vdW-DF2 relaxation of a slab in our DFT code, 4 runs (134 atoms): 183 to 268 s each on 16 vCPUs (AMD EPYC, Intel Xeon).", "rev-vdW-DF2 single point on a slab in our DFT code, with a search for lower electronic states, 4 runs (134 to 163 atoms): 111 to 935 s each on 16 vCPUs (AMD EPYC, Intel Xeon).", "a search for a fragment's poses with the learned potential PET-MAD (148 atoms): 3,500 s on 16 vCPUs (Intel Xeon).", "a search for a step's saddles with the learned potential PET-MAD, 3 runs (149 to 163 atoms): 4,455 to 13,871 s each on 16 vCPUs (AMD EPYC, Intel Xeon).", "a search for a fragment's poses among spectators with the learned potential PET-MAD (162 atoms): 1,751 s on 16 vCPUs (AMD EPYC).", "rev-vdW-DF2 search for a saddle and its ends in our DFT code, with the learned potential PET-MAD choosing the steps, 2 runs (163 atoms): 37,177 to 37,804 s each on 16 vCPUs (AMD EPYC 9755, Intel Xeon).", "r²SCAN+rVV10 single point on a slab in our DFT code, with a search for lower electronic states, 2 runs (134 to 163 atoms): 823 to 1,270 s each on 16 vCPUs (Intel Xeon).", "optB88-vdW single point on a slab in our DFT code, with a search for lower electronic states, 2 runs (134 to 163 atoms): 121 to 332 s each on 16 vCPUs (AMD EPYC, Intel Xeon).", "RPBE single point on a slab in our DFT code, with a search for lower electronic states, 2 runs (134 to 163 atoms): 91 to 224 s each on 16 vCPUs (AMD EPYC, Intel Xeon).", "rev-vdW-DF2 relaxation of a held top in our DFT code, with the learned potential PET-MAD choosing the steps, 2 runs (163 atoms): 680 to 862 s each on 16 vCPUs (AMD EPYC 9755, Intel Xeon).", "rev-vdW-DF2 force constants of an adsorbate by finite differences in our DFT code, 5 runs (163 atoms): 1,654 to 2,872 s each on 16 vCPUs (AMD EPYC, Intel Xeon)."]}